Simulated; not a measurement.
{"formula": "TaMnB3", "space_group": "Cmcm", "property": "orbital make-up of the electronic states", "method": {"name": "r²SCAN, with Löwdin's projections of the states", "program": "our DFT code", "known_error": "In our tests on 61 crystals, our DFT code and VASP agreed within 0.05 eV on a centre and 1 point on a share nine times in ten, but another choice of orbitals often changes a share by 10 to 60% of itself, and typically moves a centre by 0.1 eV, or by 0.3 for an early metal's d and 0.7 for a metal's p."}, "notes": ["Our DFT code projects the states on free atoms' orbitals, made orthogonal by Löwdin's method, and our own script averages over energy, so counts and shares are approximate.", "A shell's centre is the mean energy of the middle 80% of its filled states, over all its element's atoms, and its marks are the means around their 10% and 90% points. Its count includes its share of the bonds, so a formally empty shell has one too.", "Energies are from the Fermi level, and states are counted down to −12 eV, or −17 for Ta 5d and B 2p. A shell may have gaps between its marks, so its centre is a mean and needn't be a level. Weight in a distant band can pull a mark far out, and the centre too.", "Densities of states are of both spins, and are converged to about 5%, except beside narrow peaks and in dips. Those at the Fermi level are averaged over about 0.1 eV, so beside a steep edge they take in its tail.", "The rest of the states lies in shells that aren't named, such as most elements' outer s, or in no orbital, as between the atoms. Most metals' empty p shells aren't projected on, so their neighbours' counts and shares take in part of that weight.", "These states are calculated without spin–orbit coupling, which would split Ta 5d.", "The remaining notes are on the crystal's structure and ground state.", "r²SCAN can give a metal moments that are too large, or that the real one lacks, and can choose the wrong order."], "values": {"filled_shells": {"Ta 5d": {"electrons_per_atom": 4.0, "centre_eV": -5.05, "lower_mark_eV": -10.7, "upper_mark_eV": -1.2}, "Mn 3d": {"electrons_per_atom": 5.8, "centre_eV": -2.8, "lower_mark_eV": -5.5, "upper_mark_eV": -1.0}, "B 2p": {"electrons_per_atom": 2.6, "centre_eV": -6.11, "lower_mark_eV": -10.8, "upper_mark_eV": -3.0}}, "states_at_the_fermi_level_per_eV_per_atom": 0.26, "mean_states_per_eV_per_atom_in_ranges_from_the_fermi_level": {"−1.5 to 0 eV": 0.27, "−0.3 to 0 eV": 0.23, "0 to 0.3 eV": 0.29, "0 to 1.5 eV": 0.39}, "shares_at_the_fermi_level_percent": {"Mn 3d": 52, "Ta 5d": 30, "B 2p": 15, "the rest": 3}, "states_at_the_fermi_level_per_eV_per_atom_of_its_element": {"Ta 5d": 0.4, "Mn 3d": 0.68, "B 2p": 0.065}}, "structure": {"cell": {"a": 3.197, "b": 18.258, "c": 3.049}, "sites": [["Ta", "4c", 0, 0.0739, 0.25], ["Mn", "4c", 0, 0.7943, 0.25], ["B", "4c", 0, 0.3749, 0.25], ["B", "4c", 0, 0.4752, 0.25], ["B", "4c", 0, 0.677, 0.25]], "relaxed_in": "r²SCAN", "starting_structure": "a calculated one from the Open Quantum Materials Database"}, "ground_state": {"method": "r²SCAN", "program": "our DFT code", "energy_above_hull_meV_per_atom": 16, "magnetic_order": "antiferromagnetic"}, "notes_on_the_results": {"notes": ["Within 1.5 eV of the Fermi level the density of states, per eV and atom and averaged over about 0.1 eV, is highest (0.55) at −1.35 eV. It stays above half of that from −2.28 to −1.18 eV, which reaches beyond those 1.5 eV. Within 1.5 eV of the Fermi level it is lowest (0.18) at −0.65 eV."]}, "run_times": {"this_property": ["Our DFT code, r²SCAN single point with density of states (20 atoms, 396 k-points, 1,764-point k-mesh for the density of states, spin-polarised): 1.9 min on 16 vCPUs (AMD EPYC)."]}}